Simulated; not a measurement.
{"formula": "Si", "space_group": "Fd-3m", "property": "the optical frequencies, with the atoms that move in each", "method": {"name": "lattice dynamics at Γ, starting from the crystal as relaxed in r²SCAN", "program": "our DFT code", "run_in": "r²SCAN", "as_run": ["Our DFT code calculated the vibrations at Γ by perturbation theory in r²SCAN, for the relaxed crystal."], "in_general": "The harmonic frequencies at the zone centre of the primitive cell are calculated in the ground state's own method and magnetic order, for a metal or an insulator. They leave out the longitudinal shift, anharmonicity and the rest of the zone, so they can't show that a crystal is stable. Against 15 or more crystals' measurements, r²SCAN's and HSE06's highest frequency was typically 2 or 3% off, more if soft. Our DFT code gives the force constants, or VASP the forces on displaced atoms, from which our own scripts take them. The scripts impose the crystal's symmetry and the acoustic sum rule, and find the modes."}, "notes": ["Our DFT code calculated the vibrations at Γ by perturbation theory in r²SCAN, for the relaxed crystal."], "values": {"lowest_optical_vibration_at_Γ_in_cm⁻¹": 519, "highest_vibration_at_Γ_without_the_longitudinal_shift_in_cm⁻¹": 519}, "structure": {"origin_choice": 2, "cell": {"a": 5.444}, "sites": [["Si", "8a", 0.125, 0.125, 0.125]], "relaxed_in": "r²SCAN", "starting_structure": "a measured one from the Crystallography Open Database"}, "notes_on_the_results": {"notes": ["Optical vibrations at Γ in cm⁻¹: 519 (×3).", "The root mean square of all the frequencies at Γ, with the three acoustic ones as zero, is 367 cm⁻¹."]}, "run_times": {"this_calculation": ["Our DFT code, r²SCAN DFPT Γ-point phonons with their ground state (2 atoms, 7×7×7 k-mesh): 2 s on 4 vCPUs (Intel Xeon)."]}}